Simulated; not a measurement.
{"formula": "La2PtZn4Ge3", "space_group": "P-4m2", "property": "electric field gradients and quadrupole couplings", "method": {"name": "r²SCAN", "program": "dft", "known_error": "These runs use's own PAW data, which differ from the ground state's."}, "notes": ["The gradients are for atoms at rest. Vzz is the tensor's principal value of largest size. A coupling is the size of eQVzz/h, for the isotope's tabulated quadrupole moment Q (Stone, IAEA, INDC(NDS)-0833, 2021). A site's number counts its element's sites in the structure's order.", "Spin–orbit coupling is left out, which can move the gradients at and beside Pt. In our tests it moved some heavy elements' by next to nothing, and Bi's in Bi₂Se₃ by over half.", "We haven't compared a gradient at Pt with measurement, so the known error doesn't cover it."], "caution": "Some of these results are doubtful; see the notes after them.", "structure": {"cell": {"a": 4.284, "c": 10.574}, "sites": [["La", "2g", 0, 0.5, 0.245], ["Pt", "1a", 0, 0, 0], ["Zn", "1c", 0.5, 0.5, 0.5], ["Zn", "1d", 0, 0, 0.5], ["Zn", "2g", 0, 0.5, 0.8707], ["Ge", "1b", 0.5, 0.5, 0], ["Ge", "2g", 0, 0.5, 0.6368]], "relaxed_in": "r²SCAN", "starting_structure": "a calculated one from the Alexandria database"}, "values": {"sites": {"La": {"Vzz_1e21_V_per_m2": -6.06, "asymmetry": 0.26, "isotope": "139La", "quadrupole_coupling_size_MHz": 30.2, "highest_NQR_line_MHz": 6.43}, "Pt": {"Vzz_1e21_V_per_m2": -19.8, "asymmetry": 0.0, "Vzz_axis": "along c"}, "Zn1": {"Vzz_1e21_V_per_m2": -2.37, "asymmetry": 0.0, "isotope": "67Zn", "quadrupole_coupling_size_MHz": 6.98, "highest_NQR_line_MHz": 2.1}, "Zn2": {"Vzz_1e21_V_per_m2": -2.59, "asymmetry": 0.0, "isotope": "67Zn", "quadrupole_coupling_size_MHz": 7.65, "highest_NQR_line_MHz": 2.3}, "Zn3": {"Vzz_1e21_V_per_m2": -4.36, "asymmetry": 0.71, "isotope": "67Zn", "quadrupole_coupling_size_MHz": 12.9, "highest_NQR_line_MHz": 3.57}, "Ge1": {"Vzz_1e21_V_per_m2": -11.7, "asymmetry": 0.0, "isotope": "73Ge", "quadrupole_coupling_size_MHz": 55.4, "highest_NQR_line_MHz": 9.24}, "Ge2": {"Vzz_1e21_V_per_m2": 2.97, "asymmetry": 0.32, "isotope": "73Ge", "quadrupole_coupling_size_MHz": 14.1, "highest_NQR_line_MHz": 2.32}}}, "ground_state": {"method": "r²SCAN", "program": "dft", "energy_above_hull_meV_per_atom": 59, "magnetic_order": "none"}, "notes_on_the_results": {"notes": ["By Löwdin's projections in the DFT code, Pt's d orbitals hold 9.16 electrons, and dxy + dx²−y² − (dxz + dyz)/2 − dz² is +0.03, with z along the axis of Vzz. These counts move charge from anions to cations, so they compare only between sites with like neighbours, and to about 0.03 electron. A positive imbalance makes Vzz more positive, but uneven p orbitals, which aren't counted, often outweigh it.", "The gradient at Pt is what is left of large parts that cancel.", "At La, Zn1, Zn2, Zn3, Ge1 and Ge2, a coarser mesh of k-points may change the gradient by up to a quarter, or by 0.04 × 10²¹ V/m² where it is small."]}, "run_times": {"this_property": ["r²SCAN single point with electric field gradients (10 atoms, 2,000 k-points): 2.9 min on 4 vCPUs (Intel Xeon).", "r²SCAN single point with electric field gradients on a coarser k-mesh as a check (10 atoms, 968 k-points): 87 s on 4 vCPUs (Intel Xeon).", "r²SCAN single point (10 atoms, 432 k-points): 33 s on 4 vCPUs (AMD EPYC).", "Together these used 20 vCPU-minutes."]}}